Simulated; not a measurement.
{"formula": "Ag2TeS", "space_group": "C2", "property": "plasma frequency and Fermi velocity", "method": {"name": "r²SCAN", "program": "The DFT code and BoltzTraP2 26.3.1", "known_error": "In our tests on 28 metals, its plasma frequencies missed the measured ones by 13% in the median and were mostly too high, most of all in the magnets Fe and FeSn, at 1.7 and 2.6 times the measured."}, "notes": ["BoltzTraP2 interpolated the bands from 621 irreducible k-points. The sums over the Fermi surface are at 300 K, without spin–orbit coupling. The plasma frequency is Drude's, unscreened. All electrons are taken to have one mean free path λ, which isn't calculated. Correlations that make electrons heavier are left out."], "structure": {"cell": {"a": 6.482, "b": 4.498, "c": 6.68, "beta": 106.65}, "sites": [["Ag", "4c", 0.2472, 0, 0.2754], ["Te", "2a", 0, 0.3921, 0], ["S", "2b", 0, 0.1455, 0.5]], "relaxed_in": "r²SCAN", "starting_structure": "a calculated one from the Alexandria database"}, "values": {"plasma_frequency_eV": 4.15, "rms_fermi_velocity_1e5_m_per_s": 6.82, "resistivity_times_mean_free_path_1e-16_ohm_m2": 20.1, "lowest_plasma_frequency_eV": 2.57, "highest_plasma_frequency_eV": 6.08, "resistivity_times_mean_free_path_along_best_axis_1e-16_ohm_m2": 9.73, "resistivity_times_mean_free_path_along_worst_axis_1e-16_ohm_m2": 49.4}, "ground_state": {"method": "r²SCAN", "program": "dft", "energy_above_hull_meV_per_atom": 58, "magnetic_order": "none"}, "notes_on_the_results": {"notes": ["The plasma frequency is 6.08 eV along [10−1], 2.86 along [101] and 2.57 along b, with a root mean square of 4.15. On their own k-mesh, these sums have 0.33 states per eV and atom at the Fermi level.", "The resistivity times λ is 9.73 × 10⁻¹⁶ Ω m² along [10−1], 37.6 at 2° from [101] and 49.4 along b, with a harmonic mean of 20.1."]}, "run_times": {"this_property": ["r²SCAN single point with band energies, 2 runs (4 atoms, 500 k-points): 30 s (bands at 242 k-points) and 38 s (bands at 320 k-points) on 4 vCPUs (Intel Xeon).", "r²SCAN single point with band energies (4 atoms, 500 k-points, bands at 621 k-points): 18 s on 16 vCPUs (Intel Xeon).", "BoltzTraP2, band interpolation and Boltzmann transport, 2 runs (4 atoms, 2 bands): 6 s (621 irreducible k-points) and 7 s (242 irreducible k-points) on 4 vCPUs (AMD EPYC).", "Together these used 10 vCPU-minutes."]}}